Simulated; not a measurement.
{"formula": "K3NbO(HF2)F5", "space_group": "C2/c", "property": "large polarons", "method": {"name": "r²SCAN, by Fröhlich's model and Feynman's solution of it, from the band masses, the Born charges and the vibrations at Γ", "program": "dft", "known_error": "In our tests on six simple semiconductors and halides, the electrons' coupling lay within 20% of the value that follows from measurements in five (listed by Devreese, arXiv:cond-mat/0004497) and was half of it in CuCl (whose measured phonon we took from memory), and holes, edges of d or f bands and compounds of Pb, Bi or Po weren't tested."}, "notes": ["Masses are in electron masses, at the polar phonons' energy from each band edge, and α is the Fröhlich coupling. The model leaves out short-range forces, which can trap a carrier whatever its α.", "Here k is in the reciprocal vectors of the cell that is given.", "The remaining notes are on the crystal's structure and ground state.", "In a wide-gap oxide of Ti, V, Nb, Ta, Mo or W, the gap in r²SCAN is typically 0 to 15% below the measured edge of absorption, by our tests."], "caution": "Some of these results are doubtful; see the notes after them.", "values": {"electron_frohlich_coupling": null, "electron_polaron_binding_meV": null, "electron_polaron_mass_m_e": null, "hole_frohlich_coupling": null, "hole_polaron_binding_meV": null, "hole_polaron_mass_m_e": null, "mean_longitudinal_polar_phonon_meV": null}, "structure": {"cell": {"a": 8.86, "b": 13.758, "c": 6.832, "beta": 92.94}, "sites": [["K", "4e", 0, 0.1459, 0.25], ["K", "8f", 0.2224, 0.3965, 0.2183], ["Nb", "4e", 0, 0.6707, 0.25], ["O", "4e", 0, 0.5438, 0.25], ["H", "4a", 0, 0, 0], ["F", "4e", 0, 0.822, 0.25], ["F", "8f", 0.0341, 0.3128, 0.4691], ["F", "8f", 0.1267, 0.0111, 0.4994], ["F", "8f", 0.2166, 0.3114, 0.8133]], "relaxed_in": "r²SCAN", "starting_structure": "a calculated one from the Materials Project"}, "ground_state": {"method": "r²SCAN", "program": "dft", "energy_above_hull_meV_per_atom": 16, "magnetic_order": "none"}, "notes_on_the_results": {"notes": ["A vibration at Γ is imaginary, at 46i cm⁻¹, so the crystal would distort. That vibration's kinetic energy is 61% F and 37% K.", "ε∞ is 2.07. What follows is for the undistorted crystal, and leaves out any vibration that stays imaginary with the long wave's own field. By the others, 1/ε∞ − 1/ε₀, as a mean over directions, is 0.326. The longitudinal polar modes that screen most lie between 15 and 146 meV. One mean stands for them only roughly. Of all this, only ε∞ counts as a value.", "Electrons, at the zone-boundary point k = (0, 1, 0): the conductivity mass is 26, and α uses ⟨√m⟩² = 31. Summed over the polar modes, α is 35.43, and with a mean phonon of 41 meV the length √(ħ/2mω) is 1.7 Å. The polaron is bound by 5640 meV, and its mass is 1100000. By direction and band, the masses run from about 17 to 71 or more, so one mass stands for them only roughly. The polaron's binding and mass are unsure, since so strongly coupled a carrier may well trap itself and hop, which a large polaron's model doesn't describe. None of these numbers for the electrons counts as a value, since the crystal would distort.", "Holes, at Γ: the conductivity mass is 8.1, and α uses ⟨√m⟩² = 12. Summed over the polar modes, α is 22.34, and with a mean phonon of 42 meV the length √(ħ/2mω) is 2.7 Å. The polaron is bound by 2360 meV, and its mass is 210000. With the band's anisotropy, the coupling is taken to add to the polaron's mass as α = 33.94 would in a round band. By direction and band, the masses run from about 2.6 to 31 or more, so one mass stands for them only roughly. The polaron's binding and mass are unsure, since so strongly coupled a carrier may well trap itself and hop, which a large polaron's model doesn't describe. None of these numbers for the holes counts as a value, since the crystal would distort."]}, "run_times": {"this_property": ["r²SCAN DFPT Γ-point phonons, permittivity and Born charges with their ground state (26 atoms, 24 k-points, further k-points of its own for the field's response): 58 s on 16 vCPUs (AMD EPYC).", "r²SCAN single point with band energies, 2 runs (26 atoms, 24 k-points, bands at 105 k-points): 16 to 19 s each on 16 vCPUs (AMD EPYC).", "Together these used 25 vCPU-minutes."]}}